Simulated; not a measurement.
{"formula": "Na2GaVF8", "space_group": "Cmmm", "property": "band gap", "method": {"name": "HSE06, without phonons or spin–orbit coupling", "program": "dft", "known_error": "In our tests on 44 magnetic insulators of 3d metals, HSE06 missed the measured gap, mostly an edge of absorption, by 0.7 eV on average, and was usually too wide."}, "notes": ["The least direct gap is taken within one spin.", "HSE06's band edges were sought on its k-mesh, at points where the ground state's bands lie at or near their edges, and where its own levels pointed to a narrower gap. So a place that symmetry doesn't fix is usually taken from those bands, and is only rough.", "Excitations within a partly filled d shell can absorb light far below this gap.", "Coordinates of k are in the reciprocal axes of the conventional cell.", "The remaining notes are on the crystal's structure and ground state.", "r²SCAN+U can choose the wrong magnetic order, or give one to a crystal that really has none."], "caution": "The crystal's structure or ground state is in some doubt; see the notes after the results.", "structure": {"cell": {"a": 6.855, "b": 7.12, "c": 6.197}, "sites": [["Na", "4k", 0, 0, 0.2463], ["Ga", "2b", 0.5, 0, 0], ["V", "2c", 0.5, 0, 0.5], ["F", "4g", 0.2342, 0, 0], ["F", "4h", 0.2268, 0, 0.5], ["F", "8n", 0, 0.3253, 0.2452]], "relaxed_in": "r²SCAN+U (U = 1 eV on V)", "starting_structure": "a calculated one from the Alexandria database"}, "values": {"band_gap_eV": 3.64, "gap_type": "indirect", "valence_top_at": "Γ", "conduction_bottom_at": "near k = (0.67, 0, 0)", "least_direct_gap_eV": 3.69, "least_direct_gap_at": "zone-boundary point k = (0.5, 0.5, 0)", "sizes_of_the_largest_moments_within_atomic_spheres_μB": {"V": 1.5}}, "ground_state": {"method": "r²SCAN+U", "program": "dft", "energy_above_hull_meV_per_atom": 25, "band_gap_eV": 1.78, "magnetic_order": "ferromagnetic", "kind_of_order_is_decided_in_this_method": false}, "notes_on_the_results": {"notes": ["Both edges belong to the majority spin.", "The remaining notes are on the crystal's structure and ground state.", "The magnetic order is undecided, since the lowest states are too close to rank with confidence."]}, "run_times": {"this_property": ["HSE06 single point with band energies (12 atoms, 54 k-points, bands at 6 k-points, spin-polarised): 33 s on 16 vCPUs (Intel Xeon)."]}}